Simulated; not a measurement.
{"material": "amorphous Si₀.₈In₀.₂O₁.₉ on In₂AsP", "family": "amorphous insulators on silicon, germanium and other cubic channels", "design": {"channel": "In2AsP", "host": "Si", "guest": "In", "share": 0.2, "nitrogen": 0}, "what": "band alignment of amorphous Si₀.₈In₀.₂O₁.₉ and In₂AsP(001), as the mean of 10 stacks", "method": "A stack is periodic, with two abrupt interfaces on In₂AsP(001), and has no native oxide, interlayer, hydrogen or fixed charge. Both of the channel's faces end in In. The insulator has just enough extra anions to take the electrons of the faces' cut bonds. The channel is an unstrained, ordered cell of eight atoms, and not a random alloy. The insulator was melted and quenched between the faces by the learned potential PET-MAD, with every mass set to 25 u, under restraints that keep the channel whole, its back bonds free of anions, the anions apart and the film unpolarised. Then r²SCAN relaxed it for up to about eight steps at one k-point, with the channel's inner planes held, and lined up the two sides by the potentials at their atoms. The insulator's edges are medians over 6 cells of the glass alone, which PET-MAD quenched and r²SCAN relaxed. They are from PBE0 with 1/ε∞ of exact exchange, in one snapshot of PET-MAD's zero-point and 300 K vibrations. The channel's edges are HSE06's at r²SCAN's lattice, with the valence edge raised as spin–orbit coupling raises r²SCAN's. The code is our DFT code, but for the channel's lattice and spin–orbit shift and the glass's ε∞, which are VASP's. The optical permittivity is from r²SCAN in VASP.", "check_against_measurements": {"summary": "This method failed its check, against internal photoemission from one group on 12 channels and photoemission from seven groups on silicon. Between channels, a change in the insulator's conduction edge over the channel's valence edge was 0.68 eV off (root mean square), where 0.5 was allowed and predicting no change gives 0.70. A change of insulator was 0.69 eV off for electrons, against 0.64, and 0.87 for holes, against 0.92. Without silica, both were about twice as far off as predicting no change. Against internal photoemission, the conduction edges of insulators other than silica lay 0.5 eV too low on silicon, on average, and 0.5 eV too high on germanium. Barriers for holes were 0.7 eV too high on average, and Al₂O₃'s and HfO₂'s on silicon 0.9 to 2.3 eV too high. Nine of the alloy channels weren't compared, SiGe among them. The channel's gap, which the barrier for electrons subtracts, is unchecked, as are the density, the permittivity and the bonds.", "properties": {}}, "caveats": ["The potential feels no long-range field, and it sets where the ions near the interface end up, and so the interface's dipole. Melting eight pairs again in r²SCAN moved their mean barriers by up to 0.7 eV, and the standard errors leave that out.", "A stack has a gap if r²SCAN gives it over 0.3 eV at its one k-point. The others are averaged in, and the mean is unsound if they are the majority.", "By our own rule, a cell is partly crystallised if its cations' strongest Bragg peak is over half a perfect crystal's. Glassy ones have 0.15 to 0.4 of it, and some lie between.", "The hybrid's gaps of these glasses can miss those of real films by about 2 eV either way. Silica's is 9.9 eV against a measured 8.9 (Afanas'ev and Stesmans, 2000)."], "percent_of_stacks_with_a_gap": 60.0, "channel_gap_ev": 0.743, "values": {"electron_barrier_ev": 2.47, "hole_barrier_ev": 3.878, "insulator_gap_ev": 7.092, "density_g_cm3": 2.867, "optical_permittivity": 2.352}, "standard_errors_of_sampling": {"electron_barrier_ev": 0.193, "hole_barrier_ev": 0.211, "insulator_gap_ev": 0.119, "density_g_cm3": 0.043, "optical_permittivity": 0.02}, "standard_deviation_between_stacks_ev": 0.591, "with_the_glass_edges_from": {"r2scan": {"electron_barrier_ev": 1.181, "hole_barrier_ev": 1.619}, "hse06": {"electron_barrier_ev": 1.503, "hole_barrier_ev": 2.432}, "dielectric_dependent_pbe0_at_rest": {"electron_barrier_ev": 2.509, "hole_barrier_ev": 4.035}}, "partly_crystallised_but_counted_with_the_rest": {"stacks": "0 of 10", "cells_of_the_glass": "0 of 6"}, "definitions": "The barrier for holes is the channel's valence edge less the insulator's, and that for electrons is the insulator's conduction edge less the channel's. By our own rule, the glass's valence edge passes over one filled level for every 20 anions, which in oxides usually puts it 0.2 to 0.7 eV under the highest, and with nitrogen can put it further. Its conduction edge passes over up to as many empty levels that are spread over fewer than ten atoms.", "run_times": ["r²SCAN and HSE06 on the channel's crystal in our DFT code (8 atoms): 118 s on 16 vCPUs (AMD EPYC).", "melt, quench and vibrations of the glass with PET-MAD, 6 runs (116 atoms): 4,463 to 4,695 s each on 4 vCPUs (AMD EPYC).", "r²SCAN relaxation of the glass in our DFT code, 6 runs (116 atoms): 132 to 743 s each on 16 vCPUs (AMD EPYC, Intel Xeon).", "levels of the glass in our DFT code, once with HSE06 and twice with dielectric-dependent PBE0, 6 runs (116 atoms): 223 to 407 s each on 16 vCPUs (AMD EPYC).", "melt and quench of the insulator on the channel with PET-MAD, 10 runs (274 atoms): 714 to 2,094 s each on 16 vCPUs (AMD EPYC, Intel Xeon).", "r²SCAN relaxation of the stack in our DFT code, 10 runs (274 atoms): 287 to 1,217 s each on 16 vCPUs (AMD EPYC, Intel Xeon)."]}